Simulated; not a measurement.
{"formula": "Sc13Zr3", "space_group": "Amm2", "property": "altermagnetism and spin splitting", "method": {"name": "r²SCAN", "program": "dft", "known_error": "Its classing of a given order agreed with a second analysis for all 137 antiferromagnets in our tests, so it is as sure as the calculated order and structure."}, "notes": ["The remaining notes are on the crystal's structure and ground state.", "r²SCAN can give a metal moments that are too large, or that the real one lacks, and can choose the wrong order."], "caution": "The crystal's structure or ground state is in some doubt; see the notes after the results.", "values": {"is_altermagnet": false, "largest_spin_moment_within_a_sphere_μB": 0.56}, "structure": {"cell": {"a": 8.845, "b": 9.44, "c": 9.424}, "sites": [["Sc", "2a", 0, 0, -0.0036], ["Sc", "2a", 0, 0, 0.4896], ["Sc", "2b", 0.5, 0, 0], ["Sc", "4c", 0.2589, 0, 0.7414], ["Sc", "4d", 0, 0.2461, 0.2443], ["Sc", "4e", 0.5, 0.2437, 0.2443], ["Sc", "8f", 0.2539, 0.2481, 0.4928], ["Zr", "2b", 0.5, 0, 0.4835], ["Zr", "4c", 0.2523, 0, 0.2472]], "relaxed_in": "r²SCAN", "starting_structure": "a calculated one from the Alexandria database"}, "ground_state": {"method": "r²SCAN", "program": "dft", "energy_above_hull_meV_per_atom": 73, "magnetic_order": "antiferromagnetic"}, "notes_on_the_results": {"notes": ["In the calculated order, spins are parallel out to 7.49 Å, and opposed in all of the Sc1–Sc1 pairs at 8.85 Å and in all of the Sc2–Sc2 pairs at 8.85 Å. An element's sites are numbered as they come in the structure. The real crystal's pattern can be another.", "It isn't an altermagnet, since a translation takes one spin's atoms to the other's, which makes the two spins' bands the same at every k-point. None of the orders that were searched is one.", "The remaining notes are on the crystal's structure and ground state.", "Another structure of this formula, one built by analogy with a form of Sc₁₃Hf₃, in space group Amm2 too but with its atoms arranged differently, lies 66 meV per atom below the crystal.", "Against the structure on which the magnetic orders were first compared, the lowest one's relaxation strains the crystal by up to 3.6% and shifts atoms by up to 0.05 Å."]}}